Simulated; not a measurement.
{"title": "Selective deposition: Ru(EtCp)₂ [bis(ethylcyclopentadienyl)ruthenium] on a layer of the inhibitor hexyne [3-hexyne] on bare cubic TaN(100), distorted", "layer": {"each_molecule_binds_by": "hexyne → C₆H₉* + ½ H₂", "molecules_in_the_full_cell": 5, "molecules_per_nm2": 3.2, "note": "The layer is taken as given here, whether or not it would form and last at a process's temperature."}, "notation": "A star marks what is bound to the surface, and an inhibitor's group is written as its formula in square brackets.", "series": [{"series": "Selective deposition: Ru(EtCp)₂ [bis(ethylcyclopentadienyl)ruthenium] on a layer of hexyne [3-hexyne] on each surface", "what_changes": "the surface"}, {"series": "Selective deposition: each precursor on a layer of hexyne [3-hexyne] on bare cubic TaN(100), distorted", "what_changes": "the precursor"}, {"series": "Selective deposition: Ru(EtCp)₂ [bis(ethylcyclopentadienyl)ruthenium] on a layer of each inhibitor on bare cubic TaN(100), distorted", "what_changes": "the inhibitor"}], "method": {"slab": "The slab was cut from the bulk crystal, with 3 atomic layers. The lowest is held at the bulk's places. The best arrangements from annealing with the learned potential PET-MAD-S were at most 0.01 eV lower in DFT. Learned potentials proposed the layer's packing. For this record DFT relaxed all but the 32 held atoms of the slab's 171 (Ta₄₈C₃₀H₄₅N₄₈), in a periodic cell of 12.41 by 12.41 Å at 90° (1.54 nm²) that is 27.5 Å high. Those atoms and that height are the full layer's.", "dft": "Plane-wave PAW DFT, with a cutoff of 510 eV (around which the plane waves fade out), a 3×3 mesh of k-points centred on Γ, Gaussian smearing of 0.2 eV and a dipole correction. Each gas is one molecule in a box, at the same cutoff. Structures were converged on r²SCAN+rVV10's own forces, to 0.05 eV/Å, or at worst 0.1, unless a doubt says otherwise, by our optimiser, in which a learned potential only chooses the next point. Each energy is then a single point with a search for lower electronic states, magnetic ones included. The values in optB88-vdW and rev-vdW-DF2 are such single points on r²SCAN+rVV10's structures, and not those methods' own minima or saddles.", "search": "The structures were proposed by the potential PET-MAD (PET-MAD-S 1.6, learned from r²SCAN without spin), with D3(BJ) added. It would flatten this face, so its forces on the face's atoms were shifted to vanish at the clean slab's structure in DFT. For binding, the whole precursor was dropped on the layer from up to 28 starts, and the lowest were briefly annealed with the layer. A reaction's own start counts as bound too, unless the potential's way in to it has a hump that would hinder it. A lower start behind such a hump is noted, or listed as a reaction if it binds by over 1.8 eV. Each search's energies count from the lowest, in DFT, of a few forms of the layer alone, among them any lower one that it had itself made. These reactions were searched, unless a note says otherwise: the sort that is fastest on the clean face and up to two others, at the roomiest places that the layer leaves, and the likeliest of a few sorts of attack on the inhibitor. For each, the precursor was lowered into the layer from up to 28 starts, held with its bonds half made, and annealed. The lowest structures were climbed to saddles, or scanned along those bonds. Where the top was low, the precursor was also drawn back out by stages, to look for a higher point on its way in. DFT then converged the best path's top and its products, but didn't follow the path between them. A saddle has a negative curvature in DFT along the reacting bonds, and may have soft unstable motions besides. Where none was reached, the top is a structure that springs held, without the springs' energy, which can lie above or below the true saddle. Where the way in has a top too, the values are for the one whose free energy at 500 K is estimated to be higher, and each rate takes whichever is higher by its own method and temperature. A second learned potential also annealed some of the best structures, and its structure is used where DFT found that clearly lower. A lower pose or path, or another reaction altogether, may exist.", "states": "All of these are r²SCAN+rVV10's, unless a key names another method. An atom's number is its place in the cell, and a bonded neighbour is any atom within about 1.3 times the sum of the covalent radii, which at a saddle can be a mere contact. Energies count from the surface before the step, with any arriving gas far away. Atoms' moments are Hirshfeld's. The dipole is the whole cell's, and is positive where its positive end is on top. The room above a site is the mean distance to the inhibitors' nearest heavy atom from points 1.5, 3 and 4.5 Å above it, each counted up to 6 Å. Positions are those of the precursor and the atoms that hold it, with the vacuum along +z.", "rates": "Rates are by transition-state theory, from each named method's energies on r²SCAN+rVV10's structures, with a value for each temperature. The spread is the range of the methods' logarithms. rev-vdW-DF2 and optB88-vdW are close kin, so their agreement shows little. Gases are ideal, with their translation, rigid rotation, symmetry number and spin. Estimated vibrations come from a rule of ours, which turns a gas's rigid motions into soft vibrations and is fitted to calculated ones, so their prefactors are only typical ones. On 919 calculated states, most of them outside that fit, it misses the free energy's thermal part by 12% on average (about 13-fold in a rate at 280 °C), and by far more with bulky ligands, so it's shifted to match a like calculated state where there is one. For a bulky precursor that is bonded or reacting on an insulator's layer, that shift instead comes from fits of ours to how tightly its structure is held, made on about 4,000 calculated states. With each face left out in turn, they miss those states' thermal part by 5% on average (about threefold in a rate at 250 °C). They're less sure in the most crowded states, and at a top that is no saddle. On a conductor's layer the same fits are used, and are less sure, since they were made on insulators. They're corrected there by half of their mean miss on the clean face, for that precursor or else for others. Every site is taken to cover 0.2 nm², to match the calculated one, to ignore its neighbours and to trap each molecule that strikes it while it's empty. Desorption follows from that by detailed balance. “At once” marks a constant over kT/h, about 10¹³ s⁻¹, where this theory fails and no spread is given. A reaction's rate is how fast an unreacted site is converted for good, if that were its only reaction. A product can fall back until its by-product leaves, or until a further step uses it up, which is assumed to take a second. Only the time that a site spends unreacted is counted, so a rate can exceed that step's. An H atom that splits off an arriving molecule on a metal is assumed not to return. The rate includes the wait for a molecule, so it can't exceed the collisions, and methods that all reach that limit may still differ on the barrier. Tunnelling, other conformers and a weakly bound molecule's free gliding are left out, so the spread isn't the whole error. These are single steps on an ideal face, and not rates of growth."}, "known_errors": ["This method's transition states missed our check against measurements: r²SCAN+rVV10 put 18 of 19, mostly of small molecules on silicon and metals, lower against the gas than experiments do, and was off by 0.38 eV on average (76% of their mean size, or 3.7 decades in a rate at 250 °C), and rev-vdW-DF2 by 0.30 eV (59%). A second check judged r²SCAN+rVV10's mean errors by pass marks that we fixed beforehand. Its measurements are mostly of small molecules, and its desorptions mostly of weakly bound ones, near 200 K. The 55 free-energy barriers to desorption from metals were 22% off, mostly too high, which passes, but is no better than guessing one value for all (rev-vdW-DF2 was 30% off, mostly too low, and misses). Without Au and Ag r²SCAN+rVV10's error is 32%, which would miss. The 31 on bare oxides and graphite were 18% off, which passes (rev-vdW-DF2 was 29% off, and misses). The 20 prefactors of desorption were 1.5 decades off, mostly too high, which only just passes, but is no better than guessing one value for all. The 16 free-energy barriers to a first reaction on metals were 26% off, mostly too low, which misses (rev-vdW-DF2 was 26% off, mostly too low, and misses). The 14 free-energy barriers to a layer's decomposition on metals were 51% off, mostly too high, which misses, and is no better than guessing one value for all (rev-vdW-DF2 was 50% off, and misses). The worst was four times too high, in a perfect layer that left its fragments no free site, and 3 more layers gave no value. The 10 chances that a precursor reacts at a collision were 4.2 decades off, too high in 8, which misses, and is no better than guessing one value for all (rev-vdW-DF2 was 4.0 decades off, too high in 8, and misses). About half of those references are our estimates from the dose that saturates a face, whereas the calculation is for its best site. The 12 chances that H₂ or CH₄ reacts at a collision with a metal were 1.6 decades off, too high in 12, which passes (rev-vdW-DF2 was 1.0 decades off, too high in 10, and passes). The 43 full layers' densities were 27% off, which misses. On metals the outcome was right for 42 of 43 molecules that react on heating, and 18 of 27 that leave whole, which misses. Another 5 of its slowest cases hadn't ended. No rate was checked for a precursor of Mo, Ru or Hf, on a native oxide, or for any precursor on a layer.", "The layer is one packing in a small periodic cell, on an ideal slab, and a missing molecule repeats in every cell. A real layer has a range of gaps, and boundaries and dirt, and can spread aside to make room. A co-reactant can also change it, as by hydrolysing a silane's remaining ligands. So these numbers don't say whether a real film grows. No barrier in a layer has been checked against a measurement.", "Forty cases on layers were searched again, from another seed and with twice the effort. In r²SCAN+rVV10, 76 bound states moved by 0.06 eV on average (5% of the binding), and three were lower by 0.2 to 0.9 eV. 126 reactions' tops moved by 0.15 eV (13% of their mean distance from the gas's level): 12 were lower by 0.2 to 1.3 eV, and 14 higher by 0.2 to 1.0. So the fastest rate at 250 °C moved over a hundredfold on 17 of 75 faces. Both searches share their potentials and their rules for sites, and can miss the same path.", "Outside the rates, energies are electronic ones, extrapolated to no smearing, with no zero-point, thermal or entropy terms and no spin–orbit coupling. They hold for this slab and coverage, and the slab's size wasn't varied for this case.", "These are calculated steps on ideal slabs, and no forecast of whether or where a film grows, even where the methods agree. A rule that we built on such steps called 22 of 50 published cases of selective deposition rightly (44%), where always saying “no selectivity” gets 25.", "The TaN(100) slab isn't in its lowest form. The values here count from the slab as it was prepared, unless they say otherwise. We didn't test whether a state has taken a lower form.", "Our TaN(100) has only three planes, which may be too few. "], "doubts": ["Real cubic TaN has vacancies. This perfect, thin slab distorts, which lifts one top N in four and lowers the energy by about 0.17 eV for each top Ta. That pattern is this cell's, not a measured one, and an adsorbate can change it."], "on_the_full_layer": {"the_layer_alone": {"room_above_the_roomiest_site_Å": 2.5, "moments_muB": {"cell": 0.85}, "work_function_eV": 3.27, "dipole_e_Å": 0.18}, "binding": {"doubts": ["Some of these results are doubtful; see the notes after them."], "value": {"quantity": "adsorption energy of the whole precursor, which is negative where it binds", "eV": {"r²SCAN+rVV10": -0.81, "optB88-vdW": -0.98, "rev-vdW-DF2": -0.7}, "agreement": "The slab's 3 methods with dispersion agree on the sign, and span 0.28 eV, or 35% of r²SCAN+rVV10's value."}, "held_by": "no bond or hydrogen bond, going by distances", "shortest_distances_Å": {"its H to an inhibitor's H": 2.03}, "height_of_its_Ru_above_the_undisturbed_layer's_highest_heavy_atom_Å": 2.0, "bader_charge_of_the_bound_molecule_e": 0.01, "notes": ["optB88-vdW's values are less sure, since the program warned of the bound precursor (density in vacuum).", "In optB88-vdW the atoms' moments differ much from r²SCAN+rVV10's in the bound precursor and the layer alone.", "rev-vdW-DF2's values are less sure, since the program warned of the bound precursor (density in vacuum).", "In rev-vdW-DF2 the atoms' moments differ much from r²SCAN+rVV10's in the bound precursor and the layer alone."], "notes_on_the_results": {"doubts": ["The program warned of the electronic state or energy of the bound precursor (density in vacuum)."]}}, "reactions": [{"sort": "scission of its Ru–EtCp bond", "equation": "Ru(EtCp)₂ → Ru(EtCp)* + EtCp*"}, {"sort": "scission of one of its C–H bonds on the face's metal atoms", "equation": "Ru(EtCp)₂ → C₁₄H₁₇Ru* + H*, by C–H scission, on the face's metal atoms"}], "not_searched": ["No attack on the inhibitor was searched, since none of the usual sorts suits it and this precursor.", "The clean face's reaction Ru(EtCp)₂ → C₁₄H₁₇Ru* + H*, by C–H scission, with the H going to the face's N wasn't searched here."], "rates": {"celsius": [150, 250, 350], "gas_pressure_Pa": 10, "log10_collisions_with_a_site_per_second": [4.2, 4.1, 4.1], "the_whole_molecule": {"vibrations": "estimated", "entropy_of_adsorption_J_per_mol_K_at_250_C_and_1_bar": -198, "desorption": {"log10_prefactor_per_second_at_250_C": 18.2, "arrhenius_activation_energy_eV_at_250_C": {"r²SCAN+rVV10": 0.7, "rev-vdW-DF2": 0.59, "optB88-vdW": 0.87}, "log10_rate_constant_per_second": {"r²SCAN+rVV10": [9.9, 11.5, 12.6], "rev-vdW-DF2": [11.2, 12.6, "at once"], "optB88-vdW": [7.9, 9.9, 11.2], "spread": [3.3, 2.7, null]}}, "log10_share_of_sites_taken_if_it_did_not_react": {"r²SCAN+rVV10": [-5.7, -7.4, -8.5], "rev-vdW-DF2": [-7.0, -8.4, -9.4], "optB88-vdW": [-3.7, -5.7, -7.1], "spread": [3.3, 2.7, 2.3]}}, "reactions": [{"equation": "Ru(EtCp)₂ → Ru(EtCp)* + EtCp*"}, {"equation": "Ru(EtCp)₂ → C₁₄H₁₇Ru* + H*, by C–H scission, on the face's metal atoms"}]}}, "on_the_layer_with_one_molecule_missing": {"doubts": ["Some of these results are doubtful; see the notes after them."], "the_layer_alone": {"room_above_the_roomiest_site_Å": 3.4, "moments_muB": {"cell": -0.28}, "work_function_eV": 3.3, "dipole_e_Å": 0.23}, "binding": {"value": {"quantity": "adsorption energy of the whole precursor, which is negative where it binds", "eV": {"r²SCAN+rVV10": -1.08, "optB88-vdW": -1.19, "rev-vdW-DF2": -0.87}, "agreement": "The slab's 3 methods with dispersion agree on the sign, and span 0.32 eV, or 30% of r²SCAN+rVV10's value."}, "held_by": "no bond or hydrogen bond, going by distances", "shortest_distances_Å": {"its H to the face's Ta": 2.67}, "height_of_its_Ru_above_the_undisturbed_layer's_highest_heavy_atom_Å": 0.2, "bader_charge_of_the_bound_molecule_e": -0.01, "notes": ["In optB88-vdW the atoms' moments differ much from r²SCAN+rVV10's in the bound precursor and the layer alone.", "In rev-vdW-DF2 the atoms' moments differ much from r²SCAN+rVV10's in the bound precursor and the layer alone."]}, "reactions": [{"sort": "scission of its Ru–EtCp bond", "equation": "Ru(EtCp)₂ → Ru(EtCp)* + EtCp*", "outcome": "Its products didn't keep their bonds as DFT relaxed them."}, {"sort": "scission of one of its C–H bonds on the face's metal atoms", "equation": "Ru(EtCp)₂ → C₁₄H₁₇Ru* + H*, by C–H scission, on the face's metal atoms"}], "not_searched": ["No attack on the inhibitor was searched, since none of the usual sorts suits it and this precursor.", "The clean face's reaction Ru(EtCp)₂ → C₁₄H₁₇Ru* + H*, by C–H scission, with the H going to the face's N wasn't searched here."], "rates": {"celsius": [150, 250, 350], "gas_pressure_Pa": 10, "log10_collisions_with_a_site_per_second": [4.2, 4.1, 4.1], "the_whole_molecule": {"vibrations": "estimated", "entropy_of_adsorption_J_per_mol_K_at_250_C_and_1_bar": -198, "desorption": {"log10_prefactor_per_second_at_250_C": 18.2, "arrhenius_activation_energy_eV_at_250_C": {"r²SCAN+rVV10": 0.96, "rev-vdW-DF2": 0.76, "optB88-vdW": 1.08}, "log10_rate_constant_per_second": {"r²SCAN+rVV10": [6.7, 9.0, 10.4], "rev-vdW-DF2": [9.2, 11.0, 12.1], "optB88-vdW": [5.4, 7.9, 9.5], "spread": [3.8, 3.1, 2.6]}}, "log10_share_of_sites_taken_if_it_did_not_react": {"r²SCAN+rVV10": [-2.6, -4.8, -6.3], "rev-vdW-DF2": [-5.0, -6.8, -8.0], "optB88-vdW": [-1.3, -3.7, -5.4], "spread": [3.7, 3.1, 2.6]}}, "reactions": [{"equation": "Ru(EtCp)₂ → C₁₄H₁₇Ru* + H*, by C–H scission, on the face's metal atoms"}]}, "notes_on_the_results": {"doubts": ["The program warned of the electronic state or energy of the layer alone (uncompensated moments)."]}}, "run_times": ["annealing of the layer with the learned potential PET-MAD and D3(BJ), 2 runs (156 to 171 atoms): 325 to 938 s each on 16 vCPUs (AMD EPYC, Intel Xeon).", "search for the precursor's poses on the layer with the learned potential PET-MAD and D3(BJ), 2 runs (189 to 204 atoms): 1,124 to 1,325 s each on 16 vCPUs (AMD EPYC).", "search for the precursor's reaction in the layer with the learned potential PET-MAD and D3(BJ), 4 runs (189 to 204 atoms): 2,378 to 5,298 s each on 16 vCPUs (AMD EPYC).", "r²SCAN+rVV10 relaxation of a molecule in the DFT code, with the learned potential PET-MAD choosing the steps (33 atoms): 253 s on 16 vCPUs (AMD EPYC).", "r²SCAN+rVV10 single point of a molecule in the DFT code, with a search for lower electronic states (33 atoms): 33 s on 16 vCPUs (AMD EPYC).", "r²SCAN+rVV10 relaxation, with the learned potential PET-MAD choosing the steps, 9 runs (189 to 204 atoms): 613 to 1,262 s each on 32 vCPUs (AMD EPYC, Intel Xeon).", "anneals by molecular dynamics, and relaxations with a learned potential, and not DFT, 6 runs (189 to 204 atoms): 54 to 212 s each on one shared H100.", "r²SCAN+rVV10 relaxation, with the learned potential PET-MAD choosing the steps, 7 runs (156 to 171 atoms): 409 to 1,834 s each on 16 vCPUs (AMD EPYC, Intel Xeon).", "r²SCAN+rVV10 single point, with a search for lower electronic states, 9 runs (156 to 204 atoms): 3,158 to 8,392 s each on 32 vCPUs (AMD EPYC, Intel Xeon).", "r²SCAN+rVV10 held relaxation, with the learned potential PET-MAD choosing the steps (204 atoms): 802 s on 32 vCPUs (Intel Xeon).", "r²SCAN+rVV10 search for a saddle in the DFT code, with the learned potential PET-MAD choosing the steps, 4 runs (189 to 204 atoms): 939 to 4,287 s each on 32 vCPUs (Intel Xeon).", "rev-vdW-DF2 single point, with a search for lower electronic states, 9 runs (156 to 204 atoms): 514 to 885 s each on 32 vCPUs (AMD EPYC, Intel Xeon).", "optB88-vdW single point, with a search for lower electronic states, 9 runs (156 to 204 atoms): 542 to 1,279 s each on 32 vCPUs (AMD EPYC, Intel Xeon).", "rev-vdW-DF2 single point of a molecule in the DFT code, with a search for lower electronic states (33 atoms): 31 s on 16 vCPUs (Intel Xeon).", "optB88-vdW single point of a molecule in the DFT code, with a search for lower electronic states (33 atoms): 23 s on 16 vCPUs (AMD EPYC)."]}